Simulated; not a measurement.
{"formula": "CaBe2N2", "space_group": "I4/mcm", "property": "Bader charges", "method": {"name": "r²SCAN, with Bader's analysis of the density", "program": "our DFT code", "known_error": "In our tests on over 100 crystals, our DFT code's and VASP's mean charges of an element differed by 0.01 e in the median, and by about 0.3 e at most, in perchlorates, where our DFT code's match a calculation with all the electrons."}, "notes": ["A Bader charge is not an oxidation state: in a salt it's usually smaller, and in an alloy it also counts how the atoms share the space.", "Our own script averages the atoms' charges, and gives any maximum of the density on a bond between two like atoms of a non-metal or metalloid to those atoms.", "The remaining notes are on the crystal's structure and ground state.", "The gap in r²SCAN is typically 20 to 30% too narrow, by our tests."], "values": {"mean_charges_e": {"Ca": 1.49, "Be": 1.69, "N": -2.44}, "mean_basin_volumes_Å3": {"Ca": 11.9, "Be": 1.6, "N": 18.6}}, "structure": {"cell": {"a": 5.534, "c": 6.843}, "sites": [["Ca", "4a", 0, 0, 0.25], ["Be", "8h", 0.1259, 0.6259, 0], ["N", "8h", 0.3305, 0.8305, 0]], "relaxed_in": "r²SCAN", "starting_structure": "a measured one from the Crystallography Open Database"}, "ground_state": {"method": "r²SCAN", "program": "our DFT code", "energy_above_hull_meV_per_atom": 0, "magnetic_order": "none"}, "run_times": {"this_property": ["Our DFT code, r²SCAN single point with Bader charges (10 atoms, 7×7×7 k-mesh): 10 s on 4 vCPUs (AMD EPYC)."]}}